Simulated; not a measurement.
{"material": "amorphous SiO₂/largely crystalline HfO₂ with an oxide layer of 75% Nb and 25% Ba", "family": "dipole layers between amorphous silica and largely crystalline hafnia", "design": {"dopant": "Nb", "codopant": "Ba", "share": 25}, "added_cations_1e14_per_cm2": {"Ba": 1.81, "Nb": 5.44}, "method": "Learned potentials made this structure. NEP89 quenched the two films, and PET-MAD relaxed them, and then, with every mass set to 25 u, melted the middle of the stack at 5000 K, held it at 3200 K for 4.5 ps, cooled it to 1400 K in 9 ps and then to 100 K, and relaxed it. r²SCAN at 500 eV (PAW, Γ point, dipole correction) then relaxed it for up to 12 steps, towards 0.12 eV/Å. Atoms tagged 0 stayed where the potentials put them, and those tagged 2 moved as one body. The undoped stacks' and crystalline oxides' values were calculated beforehand in the DFT code, with the same PAW files. A threshold shift is the vacuum step of a blank, which is the same stack with a layer of HfO₂, less this stack's.", "check_against_measurements": "This method missed its check: for six elements, differences between mean shifts were 0.32 V off, where 0.25 was allowed and predicting no change gives 0.44. That supports a large change's direction, and not its size. The other quantities are unchecked. No measured shift was compared for Ba. No measured shift was compared for Nb.", "limits": "There is no silicon channel, gate metal or fixed charge, and the layer was put at the interface by hand. The potentials have no explicit long-range electrostatics. PET-MAD's energies favour large dipoles more than r²SCAN's do, so it probably exaggerates differences between layers. The slab's free faces can set its gap. The melt's height is fixed by an assumed volume for each oxide, which the added thickness mostly repeats.", "note": "This is one small glass. Its step scatters from glass to glass by 0.6 to 1.2 V, depending on the layer, so only the mean of many is a prediction. A state's shares are as the DFT code divides it among the atoms, and another division would give other shares.", "zero_of_the_shifts": "The blank only adds HfO₂ to HfO₂, which should shift nothing, yet its vacuum step lies 0.26 ± 0.05 V from that of the stack with no layer, for an unknown cause. So the zero of these shifts is unsure by about that much, and those from the blank were mostly more negative than the measured ones.", "threshold_shift_of_all_cells_V": {"mean": -0.672, "standard_error": 0.066, "cells": 127, "mean_from_the_stack_with_no_layer": -0.406}, "r2SCAN": {"vacuum_step_hafnia_less_silica_eV": -1.449, "slab_gap_eV": 2.804, "highest_filled_state_shares": {"O": 0.94, "Si": 0.03, "Hf": 0.0, "Nb": 0.01, "Ba": 0.01}, "lowest_empty_state_shares": {"O": 0.33, "Si": 0.0, "Hf": 0.07, "Nb": 0.6, "Ba": 0.0}, "threshold_shift_V": 0.902, "largest_force_left_eV_per_angstrom": 0.227, "dopants": {"Ba": {"effective_coordination_number": 4.73, "oxygen_bond_angstrom": 2.692, "share_of_its_oxygens_on_Si": 0.36, "share_of_its_oxygens_on_Hf": 0.45}, "Nb": {"effective_coordination_number": 4.33, "oxygen_bond_angstrom": 1.916, "share_of_its_oxygens_on_Si": 0.12, "share_of_its_oxygens_on_Hf": 0.72}}, "Si_O_Si_bridges": 44, "oxygens_on_one_Si": 8, "O_O_bonds": 0}, "structure_from_the_learned_potentials": {"cell_angstrom": [10.5, 10.5, 30.0], "elements": "O O Si Si O O O O O Si O O O Si Si Si O O Si O Si O O Si O Si O Si O O O O O O O Si Si O Si O Si Si Si O O O Si Si O Si O O O O Si O O Si O O O O O O Si O O O O O Si O Hf O O O O Hf Hf Hf O O O O O Hf O Hf O Hf O O O O Hf Hf O O Hf O O O Hf Hf Hf O O O O Hf O O Hf O O Hf Hf O O O O O O O O Hf O Hf O O O O Hf O O O Hf Hf O Hf O O Hf O O O O Nb O O Ba Nb O O Ba O O O O O O O O Nb O O Nb Nb Nb", "tags": "0101110001010011111010110011101101100000001000010100000110111011010100112212122211112121211122221212111212221122211211221221111211121221222112121111111111111111111111111", "positions_angstrom": [[4.548, 9.423, 6.383], [9.939, 3.583, 9.384], [1.286, 8.733, 8.992], [0.768, 2.704, 9.748], [5.888, 1.828, 12.83], [3.588, 1.809, 11.262], [8.358, 1.677, 8.553], [8.595, 7.397, 7.846], [8.01, 4.345, 7.658], [4.521, 7.301, 10.075], [7.079, 8.586, 5.893], [0.606, 1.812, 11.071], [4.397, 6.359, 8.77], [4.321, 5.8, 7.273], [5.856, 9.922, 10.73], [4.518, 1.127, 12.478], [8.94, 8.804, 9.894], [9.238, 2.226, 19.033], [9.716, 6.462, 11.903], [0.946, 1.65, 8.535], [9.365, 7.374, 9.268], [2.76, 8.645, 8.304], [6.18, 0.84, 9.914], [4.749, 4.998, 11.663], [8.089, 6.135, 5.667], [7.242, 4.876, 6.314], [7.149, 9.484, 11.61], [3.619, 2.789, 9.966], [3.74, 0.802, 13.92], [6.336, 0.711, 5.411], [5.331, 8.679, 9.803], [3.026, 7.487, 10.737], [6.229, 2.314, 7.45], [4.7, 10.146, 11.809], [3.203, 5.292, 12.095], [0.662, 1.818, 6.924], [0.393, 9.435, 6.317], [3.767, 2.085, 8.385], [6.037, 2.273, 5.853], [2.039, 2.406, 6.348], [8.977, 3.139, 8.122], [6.831, 1.205, 8.451], [0.63, 0.231, 11.407], [0.237, 0.528, 6.018], [6.647, 10.227, 7.83], [4.456, 2.57, 5.712], [3.451, 2.866, 6.967], [8.704, 9.183, 11.446], [1.895, 8.942, 5.875], [2.308, 6.648, 11.958], [9.952, 2.892, 6.839], [6.951, 3.549, 5.341], [3.434, 4.455, 7.25], [9.718, 8.455, 5.724], [8.378, 7.651, 6.259], [4.735, 3.914, 10.421], [2.153, 3.53, 9.87], [3.227, 8.516, 6.73], [9.56, 10.499, 11.784], [0.785, 6.208, 11.628], [1.494, 10.493, 12.742], [3.613, 6.975, 6.403], [0.897, 2.144, 14.594], [5.387, 6.386, 11.111], [6.135, 9.835, 6.332], [8.987, 6.259, 10.431], [0.512, 7.299, 9.168], [9.306, 7.979, 12.357], [0.296, 9.447, 7.93], [5.799, 5.492, 6.707], [4.807, 4.744, 14.537], [1.22, 9.696, 10.303], [1.4, 0.111, 23.129], [5.235, 8.865, 22.65], [5.848, 4.246, 15.706], [0.031, 0.114, 24.602], [1.284, 7.284, 20.931], [9.237, 1.86, 24.23], [1.399, 7.111, 23.128], [9.237, 8.859, 24.232], [4.338, 7.684, 19.48], [8.913, 2.088, 16.11], [3.99, 0.044, 20.367], [0.518, 0.127, 17.524], [5.28, 7.114, 24.608], [5.353, 8.945, 20.591], [8.092, 0.11, 24.658], [2.382, 6.938, 19.163], [2.512, 1.861, 22.846], [5.205, 3.372, 17.44], [4.005, 10.112, 17.689], [8.813, 7.611, 15.748], [0.032, 7.114, 24.603], [8.091, 3.611, 24.656], [3.984, 8.859, 24.233], [6.648, 7.111, 23.134], [1.719, 8.895, 19.035], [10.484, 5.366, 22.645], [2.019, 3.523, 15.534], [7.76, 1.861, 22.846], [8.432, 10.372, 17.481], [10.415, 9.993, 15.069], [9.931, 8.933, 16.824], [1.399, 3.611, 23.129], [0.137, 8.873, 20.409], [8.091, 7.11, 24.659], [5.28, 0.113, 24.607], [7.76, 5.362, 22.845], [5.57, 4.671, 13.05], [5.33, 5.388, 20.434], [7.762, 8.86, 22.846], [5.28, 3.613, 24.608], [3.984, 5.36, 24.234], [6.376, 7.089, 20.981], [3.402, 5.253, 19.944], [3.984, 1.86, 24.235], [2.571, 7.267, 15.232], [3.623, 3.644, 14.447], [10.485, 8.865, 22.646], [5.234, 5.366, 22.651], [6.408, 9.301, 18.867], [0.031, 3.612, 24.601], [2.839, 3.612, 24.656], [3.403, 7.284, 17.226], [0.725, 7.478, 16.201], [5.246, 1.81, 20.524], [6.114, 3.609, 21.06], [6.649, 0.11, 23.135], [1.153, 5.527, 18.631], [6.526, 0.168, 21.012], [5.443, 1.629, 16.335], [2.84, 0.11, 24.657], [0.063, 1.801, 20.569], [10.484, 1.866, 22.644], [2.513, 8.861, 22.842], [2.636, 9.366, 15.314], [9.236, 5.361, 24.231], [6.648, 3.611, 23.134], [5.233, 1.866, 22.65], [2.133, 3.816, 18.988], [6.434, 7.041, 17.412], [2.838, 7.11, 24.656], [2.552, 0.181, 18.868], [2.512, 5.361, 22.844], [6.509, 1.755, 18.905], [1.426, 1.851, 19.058], [5.346, 9.174, 15.815], [9.922, 6.202, 15.104], [0.762, 3.367, 17.232], [2.22, 7.512, 13.3], [7.73, 2.906, 13.951], [10.13, 1.854, 17.35], [6.045, 4.709, 18.697], [9.158, 10.5, 20.331], [8.558, 5.764, 18.42], [1.141, 3.477, 20.898], [3.319, 3.987, 17.192], [9.662, 8.175, 18.787], [1.318, 5.392, 15.033], [1.194, 0.116, 20.936], [4.225, 6.205, 14.852], [9.34, 5.626, 13.269], [9.182, 4.938, 16.066], [7.69, 0.264, 19.078], [2.638, 1.321, 16.218], [3.969, 2.593, 19.217], [4.266, 0.335, 15.777], [5.125, 8.198, 17.428], [1.473, 0.303, 14.586]]}, "structure_after_r2SCAN": {"cell_angstrom": [10.5, 10.5, 30.0], "elements": "O O Si Si O O O O O Si O O O Si Si Si O O Si O Si O O Si O Si O Si O O O O O O O Si Si O Si O Si Si Si O O O Si Si O Si O O O O Si O O Si O O O O O O Si O O O O O Si O Hf O O O O Hf Hf Hf O O O O O Hf O Hf O Hf O O O O Hf Hf O O Hf O O O Hf Hf Hf O O O O Hf O O Hf O O Hf Hf O O O O O O O O Hf O Hf O O O O Hf O O O Hf Hf O Hf O O Hf O O O O Nb O O Ba Nb O O Ba O O O O O O O O Nb O O Nb Nb Nb", "tags": "0101110001010011111010110011101101100000001000010100000110111011010100112212122211112121211122221212111212221122211211221221111211121221222112121111111111111111111111111", "positions_angstrom": [[4.548, 9.423, 6.383], [9.922, 3.573, 9.396], [1.286, 8.733, 8.992], [0.746, 2.688, 9.753], [5.813, 1.795, 12.67], [3.501, 1.738, 11.203], [8.358, 1.677, 8.553], [8.595, 7.397, 7.846], [8.01, 4.345, 7.658], [4.528, 7.273, 10.08], [7.079, 8.586, 5.893], [0.565, 1.78, 11.062], [4.397, 6.359, 8.77], [4.321, 5.8, 7.273], [5.88, 9.872, 10.692], [4.466, 1.046, 12.374], [8.925, 8.775, 9.889], [8.943, 1.897, 18.768], [9.672, 6.35, 11.775], [0.946, 1.65, 8.535], [9.367, 7.364, 9.241], [2.76, 8.645, 8.304], [6.207, 0.809, 9.916], [4.694, 4.935, 11.612], [8.089, 6.135, 5.667], [7.242, 4.876, 6.314], [7.133, 9.413, 11.622], [3.578, 2.753, 9.942], [3.774, 0.634, 13.816], [6.336, 0.711, 5.411], [5.382, 8.612, 9.771], [3.018, 7.459, 10.712], [6.229, 2.314, 7.45], [4.663, 10.076, 11.701], [3.144, 5.223, 12.003], [0.662, 1.818, 6.924], [0.393, 9.435, 6.317], [3.767, 2.085, 8.385], [6.037, 2.273, 5.853], [2.039, 2.406, 6.348], [8.977, 3.139, 8.122], [6.831, 1.205, 8.451], [0.604, 0.206, 11.44], [0.237, 0.528, 6.018], [6.647, 10.227, 7.83], [4.456, 2.57, 5.712], [3.451, 2.866, 6.967], [8.691, 9.112, 11.446], [1.895, 8.942, 5.875], [2.249, 6.573, 11.864], [9.952, 2.892, 6.839], [6.951, 3.549, 5.341], [3.434, 4.455, 7.25], [9.718, 8.455, 5.724], [8.378, 7.651, 6.259], [4.717, 3.852, 10.381], [2.125, 3.52, 9.866], [3.227, 8.516, 6.73], [9.535, 10.431, 11.784], [0.741, 6.095, 11.518], [1.38, 10.555, 12.842], [3.613, 6.975, 6.403], [0.406, 1.86, 14.898], [5.362, 6.33, 11.122], [6.135, 9.835, 6.332], [8.944, 6.196, 10.316], [0.512, 7.299, 9.168], [9.289, 7.856, 12.298], [0.296, 9.447, 7.93], [5.799, 5.492, 6.707], [4.584, 4.509, 14.444], [1.214, 9.677, 10.332], [1.12, -0.091, 22.913], [4.955, 8.663, 22.434], [5.622, 3.974, 15.592], [-0.249, -0.088, 24.386], [1.051, 7.098, 20.723], [8.957, 1.658, 24.014], [1.119, 6.909, 22.912], [8.957, 8.657, 24.016], [4.118, 7.392, 19.385], [8.419, 1.992, 16.032], [3.799, -0.212, 20.271], [0.206, -0.061, 16.854], [5.0, 6.912, 24.392], [5.196, 8.708, 20.377], [7.812, -0.092, 24.442], [2.149, 6.752, 18.973], [2.232, 1.659, 22.63], [4.98, 3.077, 17.285], [3.82, 9.847, 17.572], [8.535, 7.268, 15.626], [-0.248, 6.911, 24.387], [7.811, 3.409, 24.44], [3.704, 8.657, 24.017], [6.368, 6.909, 22.918], [1.488, 8.78, 18.818], [10.204, 5.164, 22.429], [1.803, 3.273, 15.446], [7.48, 1.659, 22.63], [8.163, 10.122, 17.26], [10.032, 9.482, 14.67], [9.598, 8.661, 16.613], [1.119, 3.409, 22.913], [-0.076, 8.672, 20.178], [7.811, 6.908, 24.443], [5.0, -0.09, 24.391], [7.48, 5.16, 22.629], [5.437, 4.546, 13.016], [5.06, 5.224, 20.206], [7.482, 8.658, 22.63], [5.0, 3.41, 24.392], [3.704, 5.158, 24.018], [6.193, 6.88, 20.781], [3.14, 4.991, 19.725], [3.704, 1.657, 24.019], [2.348, 7.022, 15.14], [3.382, 3.43, 14.297], [10.205, 8.663, 22.43], [4.954, 5.163, 22.435], [6.182, 9.118, 18.65], [-0.249, 3.41, 24.385], [2.559, 3.41, 24.44], [3.157, 7.088, 17.104], [0.469, 7.237, 16.046], [5.009, 1.597, 20.336], [5.82, 3.414, 20.85], [6.369, -0.092, 22.919], [0.911, 5.349, 18.458], [6.327, -0.008, 20.786], [5.256, 1.348, 16.218], [2.56, -0.092, 24.441], [-0.228, 1.54, 20.313], [10.204, 1.664, 22.428], [2.233, 8.659, 22.626], [2.351, 9.166, 15.252], [8.956, 5.158, 24.015], [6.368, 3.409, 22.918], [4.953, 1.664, 22.434], [1.811, 3.592, 18.803], [6.204, 6.825, 17.282], [2.558, 6.908, 24.44], [2.472, 0.061, 18.791], [2.232, 5.159, 22.628], [6.233, 1.584, 18.696], [1.052, 1.543, 18.743], [5.071, 8.886, 15.603], [9.743, 5.976, 14.903], [0.458, 3.272, 17.104], [2.098, 7.402, 13.221], [7.649, 2.911, 13.73], [9.867, 1.695, 16.973], [5.76, 4.466, 18.508], [8.93, 10.262, 20.112], [8.307, 5.516, 18.131], [0.867, 3.22, 20.655], [3.075, 3.711, 17.048], [9.441, 7.948, 18.569], [1.146, 5.168, 14.898], [0.962, -0.073, 20.748], [4.0, 5.959, 14.801], [9.219, 5.429, 13.047], [8.998, 4.65, 15.76], [7.483, 0.122, 18.854], [2.472, 1.128, 16.125], [3.603, 2.176, 19.035], [4.046, 0.116, 15.614], [4.907, 8.001, 17.244], [1.042, -0.036, 14.708]]}, "run_times": ["melt and quench of 2 cells with the learned potential PET-MAD, 64 runs (169 atoms): 2,236 to 5,344 s each on 4 vCPUs (AMD EPYC, Intel Xeon).", "r²SCAN relaxation, 127 runs (169 atoms): 127 to 1,087 s each on 16 vCPUs (AMD EPYC, Intel Xeon).", "HSE06 single point, 4 runs (169 atoms): 777 to 958 s each on 16 vCPUs (Intel Xeon)."]}